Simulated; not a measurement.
{"material": "monolayer Bi₂Te₃ on Au(100)", "family": "contacts to monolayer semiconductors", "design": {"channel": "Bi2Te3", "contact": "Au", "face": "(100)"}, "system": "monolayer Bi₂Te₃ on Au(100)", "channel": "Bi₂Te₃", "contact": "Au", "contact_structure": "fcc", "contact_face": "(100)", "method": "One unstrained sheet on a slab of the contact, relaxed in r²SCAN+rVV10 by our DFT code, with 0.1 eV of Gaussian smearing, from a structure that the learned potential PET-MAD had chosen and relaxed. The Fermi level and the electrostatic potential are from r²SCAN+rVV10 single points in our DFT code. The work of separation is from r²SCAN+rVV10 single points on the whole and its two parts, in our DFT code. The free sheet's HSE06 band edges, from our DFT code, with spin–orbit shifts from HSE06 runs with and without the coupling in our DFT code, are placed by the electrostatic potential at the sheet's innermost atoms. The values are the cells' weighted mean. The check against measurements used spin–orbit shifts from r²SCAN+rVV10 in VASP, and wasn't repeated with the shifts that are used here.", "check_against_measurements": {"summary": "Against published spectra of 18 monolayers on clean conductors (such as those of Bruix et al.), hole barriers were 0.20 eV off (root mean square, and 0.64 at worst), and the change from one channel to another 0.13 eV off, while three monolayer transistors' electron barriers (Xing et al. and Liu et al.) were 0.16 to 0.63 eV under the calculated ones. The change from one contact to another is much less sure: in those spectra it was 0.23 eV off, no better than predicting no change (0.20), and in devices, mostly of thicker flakes that were calculated as one sheet, it was 0.34 eV off against 0.42, a gain that rests on one laboratory's series, with only 5 of 14 large calculated changes measured at half their size or more. One more measured contact gave no result, as its relaxation didn't settle. A later comparison, with one spectrum each of MoSSe, WSSe, PtTe₂, phosphorene, arsenene and PbI₂ (such as that of Sakano et al.), was worse: their hole barriers were 0.38 eV off (0.73 for phosphorene), and a change of channel 0.41 eV, against 0.73 for predicting none. Beyond those, only the dichalcogenides of Mo and W, PtSe₂, InSe and GaSe were compared. The other properties, the metallic compounds and most of the other contacts weren't.", "properties": {"electron barrier": {"bar": "missed, with an error of 0.23 eV in a change of contact in spectra, against 0.20 for predicting no change, though it met the bar in devices and, over all the spectra, for a change of channel", "least_change_taken_as_resolved": "0.45 eV"}, "hole barrier": {"bar": "missed, with an error of 0.23 eV in a change of contact in spectra, against 0.20 for predicting no change, though it met the bar in devices and, over all the spectra, for a change of channel", "least_change_taken_as_resolved": "0.45 eV"}}, "failed": {"a barrier's change between two contacts, against spectra": "an error in a change of 0.23 eV, against a bar of 0.40 and 0.20 for predicting no change, though it beat that against devices"}}, "limits": "This is an ideal, clean and static contact to an undoped sheet, unlike a metal that is evaporated straight onto one. The free sheet's edges are moved rigidly, which leaves out the contact's screening of the gap and the mixing of their states. Barriers read from transistors can be far lower. Only pure Fe, Co and Ni have spin, and no charge density wave is looked for, though a contact's free top layer can relax into one. The sheet can shift one thin slab's work function by up to about 0.3 eV.", "caution": "Some of these results are doubtful; see the notes after them.", "definitions": "The electron barrier is the sheet's conduction edge less the Fermi level, and the hole barrier the Fermi level less its valence edge. The spacing is between the two facing planes of atoms. The work of separation parts the two without letting either relax.", "free_sheet": {"structure": "quintuple layer", "lattice_A": [4.372, 4.372], "ionisation_energy_eV": 5.577, "electron_affinity_eV": 5.139}, "values": {"electron_barrier_eV": -0.728, "hole_barrier_eV": 1.166, "work_function_of_slab_underside_eV": 5.181, "vacuum_level_change_on_adding_sheet_eV": -0.686, "rigid_work_of_separation_J_per_m2": 0.862, "spacing_between_outer_planes_A": 2.537}, "cells": [{"contact_thickness": "5 planes", "contact_strains": [0.0269, -0.041], "area_A2": 99.32, "weight": 0.5, "values": {"electron_barrier_eV": -0.731, "hole_barrier_eV": 1.169, "work_function_of_slab_underside_eV": 5.174, "vacuum_level_change_on_adding_sheet_eV": -0.684, "rigid_work_of_separation_J_per_m2": 0.86, "spacing_between_outer_planes_A": 2.544}, "largest_force_eV_per_A": 0.014, "structure_from_learned_potential": {"cell_A": [[-8.744, 0.0, 0.0], [2.186, -11.359, 0.0], [0.0, 0.0, 32.661]], "symbols": ["Bi", "Bi", "Te", "Te", "Te", "Bi", "Bi", "Te", "Te", "Te", "Bi", "Bi", "Te", "Te", "Te", "Bi", "Bi", "Te", "Te", "Te", "Bi", "Bi", "Te", "Te", "Te", "Bi", "Bi", "Te", "Te", "Te", "Au", "Au", "Au", "Au", "Au", "Au", "Au", "Au", "Au", "Au", "Au", "Au", "Au", "Au", "Au", "Au", "Au", "Au", "Au", "Au", "Au", "Au", "Au", "Au", "Au", "Au", "Au", "Au", "Au", "Au", "Au", "Au", "Au", "Au", "Au", "Au", "Au", "Au", "Au", "Au", "Au", "Au", "Au", "Au", "Au", "Au", "Au", "Au", "Au", "Au", "Au", "Au", "Au", "Au", "Au", "Au", "Au", "Au", "Au", "Au"], "positions_A": [[-9.555, -11.916, 23.928], [-9.536, -9.445, 19.879], [-7.362, -10.687, 21.855], [-9.549, -11.966, 18.122], [-9.546, -9.381, 25.622], [-11.729, -8.126, 23.868], [-11.745, -5.578, 19.781], [-9.56, -6.826, 21.78], [-11.726, -8.155, 18.119], [-11.738, -5.631, 25.634], [-5.168, -11.946, 23.955], [-5.207, -9.4, 19.776], [-2.999, -10.688, 21.816], [-5.167, -11.837, 17.913], [-5.179, -9.379, 25.611], [-7.362, -8.137, 23.896], [-7.341, -5.565, 19.714], [-5.162, -6.845, 21.802], [-7.399, -8.149, 18.01], [-7.361, -5.601, 25.606], [-9.563, -4.35, 23.918], [-9.479, -1.816, 19.801], [-7.363, -3.113, 21.848], [-9.526, -4.327, 17.934], [-9.555, -1.828, 25.653], [-5.158, -4.352, 23.9], [-5.228, -1.86, 19.793], [-2.987, -3.049, 21.781], [-5.194, -4.331, 17.846], [-5.174, -1.837, 25.662], [-6.336, -8.535, 15.466], [-6.206, -5.7, 15.454], [-6.037, -2.823, 15.47], [-5.813, -0.009, 15.472], [-3.464, -8.525, 15.458], [-3.273, -5.664, 15.442], [-3.103, -2.845, 15.476], [-2.927, 0.035, 15.467], [-0.546, -8.505, 15.464], [-0.366, -5.721, 15.48], [-0.195, -2.83, 15.474], [-0.048, -0.006, 15.471], [0.82, -9.939, 13.362], [1.002, -7.099, 13.362], [-7.56, -4.26, 13.362], [-7.378, -1.42, 13.362], [-5.01, -9.939, 13.362], [-4.828, -7.099, 13.362], [-4.645, -4.26, 13.362], [-4.463, -1.42, 13.362], [-2.095, -9.939, 13.362], [-1.913, -7.099, 13.362], [-1.731, -4.26, 13.362], [-1.548, -1.42, 13.362], [-2.915, 0.0, 11.236], [-0.546, -8.519, 11.236], [-0.364, -5.68, 11.236], [-0.182, -2.84, 11.236], [0.0, 0.0, 11.236], [-6.376, -8.519, 11.236], [-6.194, -5.68, 11.236], [-6.012, -2.84, 11.236], [-5.829, 0.0, 11.236], [-3.461, -8.519, 11.236], [-3.279, -5.68, 11.236], [-3.097, -2.84, 11.236], [-4.463, -1.42, 9.103], [-2.095, -9.939, 9.103], [-1.913, -7.099, 9.103], [-1.731, -4.26, 9.103], [-1.548, -1.42, 9.103], [0.82, -9.939, 9.103], [1.002, -7.099, 9.103], [-7.56, -4.26, 9.103], [-7.378, -1.42, 9.103], [-5.01, -9.939, 9.103], [-4.828, -7.099, 9.103], [-4.645, -4.26, 9.103], [-6.012, -2.84, 7.0], [-5.829, 0.0, 7.0], [-3.461, -8.519, 7.0], [-3.279, -5.68, 7.0], [-3.097, -2.84, 7.0], [-2.915, 0.0, 7.0], [-0.546, -8.519, 7.0], [-0.364, -5.68, 7.0], [-0.182, -2.84, 7.0], [0.0, 0.0, 7.0], [-6.376, -8.519, 7.0], [-6.194, -5.68, 7.0]]}, "structure_after_dft": {"cell_A": [[-8.744, 0.0, 0.0], [2.186, -11.359, 0.0], [0.0, 0.0, 32.661]], "symbols": ["Bi", "Bi", "Te", "Te", "Te", "Bi", "Bi", "Te", "Te", "Te", "Bi", "Bi", "Te", "Te", "Te", "Bi", "Bi", "Te", "Te", "Te", "Bi", "Bi", "Te", "Te", "Te", "Bi", "Bi", "Te", "Te", "Te", "Au", "Au", "Au", "Au", "Au", "Au", "Au", "Au", "Au", "Au", "Au", "Au", "Au", "Au", "Au", "Au", "Au", "Au", "Au", "Au", "Au", "Au", "Au", "Au", "Au", "Au", "Au", "Au", "Au", "Au", "Au", "Au", "Au", "Au", "Au", "Au", "Au", "Au", "Au", "Au", "Au", "Au", "Au", "Au", "Au", "Au", "Au", "Au", "Au", "Au", "Au", "Au", "Au", "Au", "Au", "Au", "Au", "Au", "Au", "Au"], "positions_A": [[-9.564, -11.902, 23.872], [-9.552, -9.429, 19.821], [-7.372, -10.679, 21.814], [-9.552, -11.939, 18.072], [-9.553, -9.376, 25.561], [-11.738, -8.117, 23.807], [-11.75, -5.568, 19.739], [-9.558, -6.832, 21.768], [-11.745, -8.142, 18.068], [-11.738, -5.614, 25.568], [-5.179, -11.929, 23.898], [-5.219, -9.405, 19.725], [-3.005, -10.679, 21.788], [-5.17, -11.858, 17.874], [-5.178, -9.38, 25.556], [-7.368, -8.122, 23.844], [-7.35, -5.559, 19.654], [-5.17, -6.841, 21.777], [-7.403, -8.15, 17.954], [-7.364, -5.599, 25.559], [-9.563, -4.339, 23.855], [-9.496, -1.816, 19.752], [-7.365, -3.105, 21.798], [-9.536, -4.326, 17.883], [-9.56, -1.821, 25.591], [-5.168, -4.348, 23.844], [-5.226, -1.848, 19.743], [-2.992, -3.057, 21.756], [-5.189, -4.334, 17.817], [-5.182, -1.824, 25.596], [-6.324, -8.535, 15.403], [-6.196, -5.7, 15.392], [-6.034, -2.82, 15.413], [-5.809, 0.002, 15.41], [-3.449, -8.525, 15.394], [-3.267, -5.667, 15.386], [-3.101, -2.84, 15.38], [-2.927, 0.026, 15.4], [-0.537, -8.517, 15.407], [-0.363, -5.723, 15.408], [-0.183, -2.825, 15.41], [-0.05, 0.007, 15.411], [0.82, -9.939, 13.329], [1.002, -7.099, 13.329], [-7.56, -4.26, 13.329], [-7.378, -1.42, 13.329], [-5.01, -9.939, 13.329], [-4.828, -7.099, 13.329], [-4.645, -4.26, 13.329], [-4.463, -1.42, 13.329], [-2.095, -9.939, 13.329], [-1.913, -7.099, 13.329], [-1.731, -4.26, 13.329], [-1.548, -1.42, 13.329], [-2.915, 0.0, 11.252], [-0.546, -8.519, 11.252], [-0.364, -5.68, 11.252], [-0.182, -2.84, 11.252], [0.0, 0.0, 11.252], [-6.376, -8.519, 11.252], [-6.194, -5.68, 11.252], [-6.012, -2.84, 11.252], [-5.829, 0.0, 11.252], [-3.461, -8.519, 11.252], [-3.279, -5.68, 11.252], [-3.097, -2.84, 11.252], [-4.463, -1.42, 9.177], [-2.095, -9.939, 9.177], [-1.913, -7.099, 9.177], [-1.731, -4.26, 9.177], [-1.548, -1.42, 9.177], [0.82, -9.939, 9.177], [1.002, -7.099, 9.177], [-7.56, -4.26, 9.177], [-7.378, -1.42, 9.177], [-5.01, -9.939, 9.177], [-4.828, -7.099, 9.177], [-4.645, -4.26, 9.177], [-6.012, -2.84, 7.12], [-5.829, 0.0, 7.12], [-3.461, -8.519, 7.12], [-3.279, -5.68, 7.12], [-3.097, -2.84, 7.12], [-2.915, 0.0, 7.12], [-0.546, -8.519, 7.12], [-0.364, -5.68, 7.12], [-0.182, -2.84, 7.12], [0.0, 0.0, 7.12], [-6.376, -8.519, 7.12], [-6.194, -5.68, 7.12]]}}, {"contact_thickness": "6 planes", "contact_strains": [0.0269, -0.041], "area_A2": 99.32, "weight": 0.5, "values": {"electron_barrier_eV": -0.726, "hole_barrier_eV": 1.163, "work_function_of_slab_underside_eV": 5.189, "vacuum_level_change_on_adding_sheet_eV": -0.687, "rigid_work_of_separation_J_per_m2": 0.865, "spacing_between_outer_planes_A": 2.531}, "largest_force_eV_per_A": 0.014, "structure_from_learned_potential": {"cell_A": [[-8.744, 0.0, 0.0], [2.186, -11.359, 0.0], [0.0, 0.0, 34.788]], "symbols": ["Bi", "Bi", "Te", "Te", "Te", "Bi", "Bi", "Te", "Te", "Te", "Bi", "Bi", "Te", "Te", "Te", "Bi", "Bi", "Te", "Te", "Te", "Bi", "Bi", "Te", "Te", "Te", "Bi", "Bi", "Te", "Te", "Te", "Au", "Au", "Au", "Au", "Au", "Au", "Au", "Au", "Au", "Au", "Au", "Au", "Au", "Au", "Au", "Au", "Au", "Au", "Au", "Au", "Au", "Au", "Au", "Au", "Au", "Au", "Au", "Au", "Au", "Au", "Au", "Au", "Au", "Au", "Au", "Au", "Au", "Au", "Au", "Au", "Au", "Au", "Au", "Au", "Au", "Au", "Au", "Au", "Au", "Au", "Au", "Au", "Au", "Au", "Au", "Au", "Au", "Au", "Au", "Au", "Au", "Au", "Au", "Au", "Au", "Au", "Au", "Au", "Au", "Au", "Au", "Au"], "positions_A": [[-9.555, -11.91, 26.054], [-9.536, -9.438, 22.004], [-7.363, -10.681, 23.979], [-9.549, -11.958, 20.248], [-9.546, -9.376, 27.746], [-11.729, -8.121, 25.992], [-11.744, -5.576, 21.907], [-9.559, -6.821, 23.91], [-11.728, -8.15, 20.245], [-11.737, -5.625, 27.759], [-5.168, -11.942, 26.082], [-5.207, -9.396, 21.904], [-2.999, -10.682, 23.943], [-5.167, -11.835, 20.045], [-5.178, -9.375, 27.736], [-7.361, -8.13, 26.022], [-7.341, -5.56, 21.842], [-5.162, -6.839, 23.928], [-7.398, -8.144, 20.137], [-7.361, -5.596, 27.733], [-9.563, -4.344, 26.045], [-9.482, -1.811, 21.93], [-7.362, -3.107, 23.971], [-9.527, -4.322, 20.062], [-9.556, -1.823, 27.78], [-5.157, -4.348, 26.028], [-5.224, -1.854, 21.921], [-2.987, -3.046, 23.909], [-5.193, -4.327, 19.979], [-5.174, -1.831, 27.788], [-6.334, -8.534, 17.591], [-6.205, -5.698, 17.582], [-6.036, -2.822, 17.599], [-5.81, -0.009, 17.6], [-3.462, -8.526, 17.584], [-3.271, -5.664, 17.569], [-3.101, -2.846, 17.601], [-2.924, 0.034, 17.59], [-0.545, -8.506, 17.589], [-0.363, -5.722, 17.607], [-0.193, -2.829, 17.601], [-0.047, -0.004, 17.599], [0.82, -9.939, 15.489], [1.002, -7.099, 15.489], [-7.56, -4.26, 15.489], [-7.378, -1.42, 15.489], [-5.01, -9.939, 15.489], [-4.828, -7.099, 15.489], [-4.645, -4.26, 15.489], [-4.463, -1.42, 15.489], [-2.095, -9.939, 15.489], [-1.913, -7.099, 15.489], [-1.731, -4.26, 15.489], [-1.548, -1.42, 15.489], [-2.915, 0.0, 13.361], [-0.546, -8.519, 13.361], [-0.364, -5.68, 13.361], [-0.182, -2.84, 13.361], [0.0, 0.0, 13.361], [-6.376, -8.519, 13.361], [-6.194, -5.68, 13.361], [-6.012, -2.84, 13.361], [-5.829, 0.0, 13.361], [-3.461, -8.519, 13.361], [-3.279, -5.68, 13.361], [-3.097, -2.84, 13.361], [-4.463, -1.42, 11.234], [-2.095, -9.939, 11.234], [-1.913, -7.099, 11.234], [-1.731, -4.26, 11.234], [-1.548, -1.42, 11.234], [0.82, -9.939, 11.234], [1.002, -7.099, 11.234], [-7.56, -4.26, 11.234], [-7.378, -1.42, 11.234], [-5.01, -9.939, 11.234], [-4.828, -7.099, 11.234], [-4.645, -4.26, 11.234], [-6.012, -2.84, 9.103], [-5.829, 0.0, 9.103], [-3.461, -8.519, 9.103], [-3.279, -5.68, 9.103], [-3.097, -2.84, 9.103], [-2.915, 0.0, 9.103], [-0.546, -8.519, 9.103], [-0.364, -5.68, 9.103], [-0.182, -2.84, 9.103], [0.0, 0.0, 9.103], [-6.376, -8.519, 9.103], [-6.194, -5.68, 9.103], [-7.56, -4.26, 7.0], [-7.378, -1.42, 7.0], [-5.01, -9.939, 7.0], [-4.828, -7.099, 7.0], [-4.645, -4.26, 7.0], [-4.463, -1.42, 7.0], [-2.095, -9.939, 7.0], [-1.913, -7.099, 7.0], [-1.731, -4.26, 7.0], [-1.548, -1.42, 7.0], [0.82, -9.939, 7.0], [1.002, -7.099, 7.0]]}, "structure_after_dft": {"cell_A": [[-8.744, 0.0, 0.0], [2.186, -11.359, 0.0], [0.0, 0.0, 34.788]], "symbols": ["Bi", "Bi", "Te", "Te", "Te", "Bi", "Bi", "Te", "Te", "Te", "Bi", "Bi", "Te", "Te", "Te", "Bi", "Bi", "Te", "Te", "Te", "Bi", "Bi", "Te", "Te", "Te", "Bi", "Bi", "Te", "Te", "Te", "Au", "Au", "Au", "Au", "Au", "Au", "Au", "Au", "Au", "Au", "Au", "Au", "Au", "Au", "Au", "Au", "Au", "Au", "Au", "Au", "Au", "Au", "Au", "Au", "Au", "Au", "Au", "Au", "Au", "Au", "Au", "Au", "Au", "Au", "Au", "Au", "Au", "Au", "Au", "Au", "Au", "Au", "Au", "Au", "Au", "Au", "Au", "Au", "Au", "Au", "Au", "Au", "Au", "Au", "Au", "Au", "Au", "Au", "Au", "Au", "Au", "Au", "Au", "Au", "Au", "Au", "Au", "Au", "Au", "Au", "Au", "Au"], "positions_A": [[-9.561, -11.9, 25.972], [-9.551, -9.431, 21.93], [-7.369, -10.67, 23.916], [-9.55, -11.943, 20.177], [-9.554, -9.368, 27.664], [-11.735, -8.113, 25.907], [-11.748, -5.565, 21.85], [-9.556, -6.829, 23.868], [-11.738, -8.135, 20.174], [-11.738, -5.611, 27.672], [-5.179, -11.927, 25.999], [-5.216, -9.4, 21.827], [-3.01, -10.674, 23.89], [-5.169, -11.858, 19.978], [-5.177, -9.373, 27.661], [-7.364, -8.12, 25.949], [-7.348, -5.549, 21.756], [-5.172, -6.837, 23.875], [-7.408, -8.144, 20.059], [-7.362, -5.596, 27.668], [-9.559, -4.34, 25.964], [-9.496, -1.815, 21.861], [-7.364, -3.099, 23.904], [-9.535, -4.318, 19.988], [-9.562, -1.816, 27.695], [-5.167, -4.346, 25.95], [-5.226, -1.85, 21.85], [-2.991, -3.052, 23.865], [-5.184, -4.328, 19.916], [-5.179, -1.819, 27.696], [-6.321, -8.535, 17.517], [-6.198, -5.703, 17.511], [-6.033, -2.818, 17.528], [-5.807, 0.006, 17.527], [-3.448, -8.524, 17.507], [-3.268, -5.668, 17.504], [-3.099, -2.84, 17.503], [-2.926, 0.029, 17.512], [-0.538, -8.516, 17.528], [-0.363, -5.725, 17.522], [-0.182, -2.823, 17.527], [-0.051, 0.009, 17.527], [0.82, -9.939, 15.441], [1.002, -7.099, 15.441], [-7.56, -4.26, 15.441], [-7.378, -1.42, 15.441], [-5.01, -9.939, 15.441], [-4.828, -7.099, 15.441], [-4.645, -4.26, 15.441], [-4.463, -1.42, 15.441], [-2.095, -9.939, 15.441], [-1.913, -7.099, 15.441], [-1.731, -4.26, 15.441], [-1.548, -1.42, 15.441], [-2.915, 0.0, 13.361], [-0.546, -8.519, 13.361], [-0.364, -5.68, 13.361], [-0.182, -2.84, 13.361], [0.0, 0.0, 13.361], [-6.376, -8.519, 13.361], [-6.194, -5.68, 13.361], [-6.012, -2.84, 13.361], [-5.829, 0.0, 13.361], [-3.461, -8.519, 13.361], [-3.279, -5.68, 13.361], [-3.097, -2.84, 13.361], [-4.463, -1.42, 11.282], [-2.095, -9.939, 11.282], [-1.913, -7.099, 11.282], [-1.731, -4.26, 11.282], [-1.548, -1.42, 11.282], [0.82, -9.939, 11.282], [1.002, -7.099, 11.282], [-7.56, -4.26, 11.282], [-7.378, -1.42, 11.282], [-5.01, -9.939, 11.282], [-4.828, -7.099, 11.282], [-4.645, -4.26, 11.282], [-6.012, -2.84, 9.204], [-5.829, 0.0, 9.204], [-3.461, -8.519, 9.204], [-3.279, -5.68, 9.204], [-3.097, -2.84, 9.204], [-2.915, 0.0, 9.204], [-0.546, -8.519, 9.204], [-0.364, -5.68, 9.204], [-0.182, -2.84, 9.204], [0.0, 0.0, 9.204], [-6.376, -8.519, 9.204], [-6.194, -5.68, 9.204], [-7.56, -4.26, 7.145], [-7.378, -1.42, 7.145], [-5.01, -9.939, 7.145], [-4.828, -7.099, 7.145], [-4.645, -4.26, 7.145], [-4.463, -1.42, 7.145], [-2.095, -9.939, 7.145], [-1.913, -7.099, 7.145], [-1.731, -4.26, 7.145], [-1.548, -1.42, 7.145], [0.82, -9.939, 7.145], [1.002, -7.099, 7.145]]}}], "notes_on_the_results": {"notes": ["in the slab's own method the sheet's conduction edge lies at +0.06 eV from the Fermi level, so with 0.1 eV of smearing electrons enter that band and hold the Fermi level there; the electron barrier uses HSE06's edge with its spin–orbit shift, which lies at −0.79 eV from that one", "a negative electron barrier means that there is none, and its size is overstated, by up to 0.79 eV, since in the slab's own method, which has no spin–orbit coupling, that band begins to fill so much later", "some of the sheet's atoms lie about a bond's length from the contact's, so mixed states may lie in its gap"]}, "run_times": ["starting structure from the learned potential PET-MAD, 2 runs (90 to 102 atoms): 41 to 43 s each on 16 vCPUs (AMD EPYC).", "r²SCAN+rVV10 relaxation in our DFT code (90 atoms): 1,190 s on 16 vCPUs (Intel Xeon).", "r²SCAN+rVV10 single point in our DFT code, 2 runs (90 to 102 atoms): 271 to 299 s each on 60 vCPUs (AMD EPYC, Intel Xeon).", "r²SCAN+rVV10 single points on the whole and its two parts in our DFT code (90 atoms): 270 s on 16 vCPUs (AMD EPYC).", "r²SCAN+rVV10 relaxation in our DFT code (102 atoms): 514 s on 60 vCPUs (AMD EPYC).", "r²SCAN+rVV10 single points on the whole and its two parts in our DFT code (102 atoms): 220 s on 60 vCPUs (Intel Xeon).", "HSE06 run on the free sheet of Bi₂Te₃ for its spin–orbit shifts, without the coupling, started from r²SCAN, in our DFT code (5 atoms): 61 s on 16 vCPUs (Intel Xeon).", "HSE06 run on the free sheet of Bi₂Te₃ for its spin–orbit shifts, with the coupling, started from r²SCAN, in our DFT code (5 atoms): 1,877 s on 16 vCPUs (Intel Xeon)."]}